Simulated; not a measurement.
{"formula": "Ti7MoN8", "space_group": "Fm-3m", "property": "plasma frequency and Fermi velocity", "method": {"name": "r²SCAN", "program": "The DFT code and BoltzTraP2 26.3.1", "known_error": "In our tests on 28 metals, its plasma frequencies missed the measured ones by 13% in the median and were mostly too high, most of all in the magnets Fe and FeSn, at 1.7 and 2.6 times the measured."}, "notes": ["BoltzTraP2 interpolated the bands from 328 irreducible k-points. The sums over the Fermi surface are at 300 K, without spin–orbit coupling. The plasma frequency is Drude's, unscreened. All electrons are taken to have one mean free path λ, which isn't calculated. Correlations that make electrons heavier are left out."], "values": {"plasma_frequency_eV": 5.0, "rms_fermi_velocity_1e5_m_per_s": 4.62, "resistivity_times_mean_free_path_1e-16_ohm_m2": 9.54}, "structure": {"cell": {"a": 8.484}, "sites": [["Ti", "4a", 0, 0, 0], ["Ti", "24d", 0, 0.25, 0.25], ["Mo", "4b", 0.5, 0.5, 0.5], ["N", "8c", 0.25, 0.25, 0.25], ["N", "24e", 0.2448, 0, 0]], "relaxed_in": "r²SCAN", "starting_structure": "an ordered model of a disordered alloy, made by putting other elements into a structure from the Materials Project or the Crystallography Open Database and relaxing it with the learned potential PET-OMat"}, "ground_state": {"method": "r²SCAN", "program": "dft", "energy_above_hull_meV_per_atom": 29, "magnetic_order": "none"}, "run_times": {"this_property": ["r²SCAN single point with band energies, 2 runs (16 atoms, 7×7×7 k-mesh): 12 s (bands at 29 k-points) and 12 s (bands at 56 k-points) on 4 vCPUs (AMD EPYC).", "r²SCAN single point with band energies, 5 runs (16 atoms, 7×7×7 k-mesh): from 8 s (bands at 145 k-points) to 12 s (bands at 320 k-points) on 16 vCPUs, summing to 48 s.", "BoltzTraP2, band interpolation and Boltzmann transport, 4 runs (16 atoms, 9 bands): from 5 s (29 irreducible k-points) to 9 s (328 irreducible k-points) on 4 vCPUs (Intel Xeon), summing to 27 s.", "Together these used 16 vCPU-minutes."]}}